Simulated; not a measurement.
{"formula": "Au2InGe", "space_group": "R-3m", "property": "plasma frequency and Fermi velocity", "method": {"name": "r²SCAN", "program": "The DFT code and BoltzTraP2 26.3.1", "known_error": "In our tests on 28 metals, its plasma frequencies missed the measured ones by 13% in the median and were mostly too high, most of all in the magnets Fe and FeSn, at 1.7 and 2.6 times the measured."}, "notes": ["BoltzTraP2 interpolated the bands from 1794 irreducible k-points. The sums over the Fermi surface are at 300 K, without spin–orbit coupling. The plasma frequency is Drude's, unscreened. All electrons are taken to have one mean free path λ, which isn't calculated. Correlations that make electrons heavier are left out."], "structure": {"cell": {"a": 4.007, "c": 18.08}, "sites": [["Au", "6c", 0, 0, 0.2414], ["In", "3a", 0, 0, 0], ["Ge", "3b", 0, 0, 0.5]], "relaxed_in": "r²SCAN", "starting_structure": "a calculated one from the Alexandria database"}, "values": {"plasma_frequency_eV": 8.96, "rms_fermi_velocity_1e5_m_per_s": 12.7, "resistivity_times_mean_free_path_1e-16_ohm_m2": 8.01, "lowest_plasma_frequency_eV": 8.28, "highest_plasma_frequency_eV": 9.28, "resistivity_times_mean_free_path_along_best_axis_1e-16_ohm_m2": 7.52, "resistivity_times_mean_free_path_along_worst_axis_1e-16_ohm_m2": 9.22}, "ground_state": {"method": "r²SCAN", "program": "dft", "energy_above_hull_meV_per_atom": 111, "magnetic_order": "none"}, "notes_on_the_results": {"notes": ["The plasma frequency is 9.28 eV in the ab plane and 8.28 along c, with a root mean square of 8.96. On their own k-mesh, these sums have 0.40 states per eV and atom at the Fermi level.", "The resistivity times λ is 7.52 × 10⁻¹⁶ Ω m² in the ab plane and 9.22 along c, with a harmonic mean of 8.01.", "The remaining notes are on the crystal's structure and ground state.", "Another structure of this formula, one from Alexandria in space group Pmmn, lies 67 meV per atom below the crystal."]}, "run_times": {"this_property": ["r²SCAN single point with band energies, 5 runs (4 atoms, 675 k-points): from 8 s (bands at 98 k-points) to 22 s (bands at 320 k-points) on 4 vCPUs (Intel Xeon), summing to 75 s.", "r²SCAN single point with band energies, 2 runs (4 atoms, 675 k-points): 7 s (bands at 663 k-points) and 20 s (bands at 1,794 k-points) on 16 vCPUs (Intel Xeon).", "BoltzTraP2, band interpolation and Boltzmann transport, 4 runs (4 atoms, 4 bands): from 8 s (98 irreducible k-points) to 24 s (1,794 irreducible k-points) on 4 vCPUs (Intel Xeon), summing to 54 s.", "Together these used 16 vCPU-minutes."]}}